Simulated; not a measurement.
{"formula": "UMoC2", "space_group": "Pnma", "property": "Bader charges", "method": {"name": "r²SCAN, with Bader's analysis of the density", "program": "our DFT code", "known_error": "In our tests on over 100 crystals, our DFT code's and VASP's mean charges of an element differed by 0.01 e in the median, and by about 0.3 e at most, in perchlorates, where our DFT code's match a calculation with all the electrons."}, "notes": ["A Bader charge is not an oxidation state: in a salt it's usually smaller, and in an alloy it also counts how the atoms share the space.", "Our own script averages the atoms' charges, and gives any maximum of the density on a bond between two like atoms of a non-metal or metalloid to those atoms.", "Electrons between the atoms, as in an electride, count as an atom's unless the density has a maximum there.", "The values leave out spin–orbit coupling.", "The remaining notes are on the crystal's structure and ground state.", "A partly filled 5f shell has several states in r²SCAN, and a calculation can end in one that is up to 0.1 eV per atom above the lowest, with another gap and another ranking of the magnetic orders. In our tests, r²SCAN's volumes for metals with moments on uranium ran from 4% too small to 7% too large. In our tests against measurement, r²SCAN bound uranium's carbides too weakly, by 0.05 to 0.3 eV per atom, and most where they have least carbon.", "DFT can miss strong correlation in the 5f bands of uranium, so the real states at the Fermi level may be quite different.", "r²SCAN can give a metal moments that are too large, or that the real one lacks, and can choose the wrong order."], "caution": "The crystal's structure or ground state is in some doubt; see the notes after the results.", "structure": {"cell": {"a": 5.689, "b": 3.248, "c": 10.977}, "sites": [["U", "4c", 0.0791, 0.25, 0.1421], ["Mo", "4c", 0.4217, 0.25, 0.8986], ["C", "4c", 0.1656, 0.25, 0.7549], ["C", "4c", 0.2474, 0.25, 0.4915]], "relaxed_in": "r²SCAN", "starting_structure": "a measured one from the Crystallography Open Database"}, "values": {"mean_charges_e": {"U": 1.9, "Mo": 1.23, "C": -1.56}, "mean_basin_volumes_Å3": {"U": 16.1, "Mo": 12.7, "C": 10.9}}, "ground_state": {"method": "r²SCAN", "program": "our DFT code", "energy_above_hull_meV_per_atom": 0, "magnetic_order": "antiferromagnetic"}, "notes_on_the_results": {"notes": ["The remaining notes are on the crystal's structure and ground state.", "The ground state's moments on uranium are the spins alone, without the orbital moments that spin–orbit coupling brings. The real moments on uranium, and their order, may be quite different, and in many such metals they vanish.", "Spin–orbit coupling takes the ground state's density of states at the Fermi level from 0.61 to 0.76 per eV per atom."]}, "run_times": {"this_property": ["Our DFT code, r²SCAN single point with Bader charges (32 atoms, 256 k-points, spin-polarised): 3.2 min on 16 vCPUs (AMD EPYC)."]}}